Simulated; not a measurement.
{"fragment": "Co(CH3N(CH2)CH2CH2N(CH3)CH3)", "formula": "CoC6H15N2", "face": "CoSi(100)", "about": "Part of a network of reactions for the thermal atomic layer deposition of CoSi on itself. The slab was cut from the crystal at rev-vdW-DF2's lattice (a = 4.419 Å), and is 7.5 Å thick, with its lowest 50% of atoms held and Co and Si outermost. In rev-vdW-DF2 it had the lowest surface energy, by only 1 to 3%, of 29 endings of 6 low-index faces that aren't polar, each in its smallest cell, at chemical potentials midway between those of the film's equilibria with its two neighbouring solids. In rev-vdW-DF2's tests of this slab with Cl, CO and an adatom, a finer k-mesh than the energies' moved an energy of adsorption by up to 0.008 eV (0.5%), a wider cell (where the site was the same) by 0.005 eV (0.3%), and more held layers by 0.01 eV (0.7%), where the percentages are of those energies' mean size. The clean slab has no moment in rev-vdW-DF2, but r²SCAN+rVV10 has a magnetic state that is 20 meV an atom lower, which isn't used.", "method": "Plane-wave PAW DFT. rev-vdW-DF2 made the structures and vibrations, from starts that learned potentials proposed, and r²SCAN+rVV10, optB88-vdW and RPBE are single points on those structures. optB88-vdW is close kin to rev-vdW-DF2, so their agreement shows little, and RPBE has no dispersion, so it binds large fragments too weakly. A star marks what is adsorbed. Each fragment is alone in its cell on a clean face, where a film that grows is crowded and rough. Energies are electronic, with no zero-point energy unless they say so. The slab is Co48Si48, with its lowest 48 atoms held, in a cell of 1.17 nm² by 25 Å, with a dipole correction. Its k-mesh is 2×2 shifted for structures and 3×3 for energies, which are extrapolated from a Gaussian smearing of 0.2 eV. Each energy had a search for lower electronic states. rev-vdW-DF2's also tested for a magnet, and the other methods have spin only where it found one. Free molecules and solids were relaxed in rev-vdW-DF2 too, in cells and meshes of their own, and each method has one cutoff for them and the slab. Atoms count as bonded within 1.22 times the sum of their covalent radii plus 0.1 Å, and hollows of different stacking aren't told apart. Wavenumbers are with the slab held still, so by the reduced mass the stretch of a bond to one of its atoms is too low, by up to about half where that atom is much the lighter.", "search": "The learned potential PET-MAD relaxed 112 starts, which were made by docking it at random sites. It then tried 96 changes to the lowest. Another learned potential relaxed 144 more starts. DFT relaxed 5 of the proposed structures.", "known_errors": ["Against 9 binding energies of H, O and small molecules on Ru, Rh and Ir, derived from measurements, the mean absolute error was 0.33 eV (29% of the mean size) in rev-vdW-DF2, 0.49 (43%) in r²SCAN+rVV10, 0.33 (29%) in optB88-vdW and 0.29 (25%) in RPBE. In rev-vdW-DF2, all of them were too strong. RPBE's error is mostly that of NH₃ and two alkanes, which it binds too weakly or not at all. In rev-vdW-DF2, 7 differences between them of over 0.2 eV (0.61 on average) were 25% off, and 100% had the right sign. So rev-vdW-DF2 missed our pass mark (0.2 eV and 25%, with differences under 50% off and 85% right in sign). Trends between faces are barely tested. No measured case had a halogen, a precursor or a large ligand, or was on Mo or a compound.", "In all 26 whole reactions that were checked against tabulated enthalpies (of metal halides, carbonyls and RuO₄), all four methods put the way from the gaseous precursor to the film too far uphill, by a mean 1.6 to 1.9 eV a molecule (47% to 57% of the mean size). Their spread doesn't show this error, and how it's shared among the steps is unknown.", "A random 75 early fragments were searched again, about three times as hard and from another seed. In rev-vdW-DF2 that found a state over 0.1 eV lower (3% of a mean formation energy) in 6 of them, by at most 0.8 eV. The larger ones among them had had about 50 to 65 starts on PET-MAD, where later ones have 112."], "first_starts_that_became_something_else_on_PET-MAD": {"CoH(CH3N(CH)CH2CH2N(CH3)CH3)*": 8, "CoH(CH3N(CH3)CH2CH2N(CH2)CH2)*": 2}, "formation_energy_eV": {"reaction": "Co(solid) + 6 CH4(g) + 2 NH3(g) → Co(CH3N(CH2)CH2CH2N(CH3)CH3)* + 7.5 H2(g)", "rev-vdW-DF2": 4.57, "r²SCAN+rVV10": 5.27, "optB88-vdW": 4.43, "RPBE": 7.6, "range": "3.17 eV, 58% of their mean size (0.84 eV without RPBE)", "signs": "agree"}, "in_rev-vdW-DF2": {"bonded": "Co to 2 Co and 2 Si; C to 1 Co", "bonds_to_the_slab_Å": {"Co1–Si(s)": [2.19, 2.24], "Co1–Co(s)": [2.56, 2.73], "C2–Co(s)": [1.97]}, "own_bonds_Å": {"Co1–N5": 1.97, "C2–N5": 1.48, "N5–C6": 1.48, "N5–C10": 1.48, "C10–C13": 1.51, "Co1–N16": 2.19, "C13–N16": 1.5, "N16–C17": 1.48, "N16–C21": 1.48}, "bader_charge_e": -0.08, "bader_charges_e": {"Co1": 0.04, "C2": 0.11, "N5": -0.95, "C6": 0.29, "C10": 0.31, "C13": 0.29, "N16": -0.93, "C17": 0.29, "C21": 0.3}, "work_function_eV": {"clean": 4.79, "with_it": 3.16}, "d_band_centre_of_the_bonded_atoms_when_clean_eV": -1.2, "largest_move_of_a_slab_atom_Å": 0.19, "wavenumbers_cm-1": "60 65 76 113 138 158 165 190 209 230 248 262 272 297 302 359 406 420 445 471 479 544 601 673 754 785 920 933 951 983 994 1033 1046 1075 1082 1106 1126 1150 1187 1209 1227 1252 1266 1324 1358 1371 1384 1402 1409 1413 1416 1426 1429 1430 1434 1439 1459 2861 2886 2893 2900 2918 2920 2935 2981 2989 2990 2996 3005 3018 3026 3028", "poses_and_their_eV_above_it_on_the_structures_mesh": [["Co to 2 Co and 2 Si; C to 1 Co", 0.0], ["Co to 3 Co and 2 Si; C to 1 Co and 1 Si; H to 1 Co", 0.13], ["Co to 3 Co and 2 Si; C to 1 Co and 1 Si; H to 1 Co", 0.15], ["Co to 3 Co and 2 Si; C to 1 Si", 0.17]], "structure_Å": "Co1 0.00 0.00 1.32; C2 2.44 1.02 1.98; H3 2.29 2.10 2.14; H4 3.44 0.73 2.35; N5 1.38 0.29 2.70; C6 1.88 -0.99 3.24; H7 2.49 -0.80 4.15; H8 2.51 -1.47 2.48; H9 1.06 -1.69 3.48; C10 0.71 1.10 3.75; H11 1.40 1.27 4.60; H12 0.46 2.07 3.31; C13 -0.53 0.36 4.20; H14 -0.26 -0.57 4.71; H15 -1.11 0.96 4.92; N16 -1.38 0.02 3.02; C17 -2.40 1.09 2.84; H18 -3.06 1.13 3.73; H19 -1.91 2.06 2.69; H20 -3.00 0.87 1.95; C21 -2.09 -1.25 3.30; H22 -2.82 -1.45 2.51; H23 -1.37 -2.08 3.33; H24 -2.62 -1.19 4.27; Co(s) -1.65 0.08 -0.86; Si(s) 0.51 -0.88 -0.68; Si(s) -0.13 1.79 0.06; Co(s) 2.16 0.59 0.08"}, "run_times": ["a search for a fragment's poses with the learned potential PET-MAD (120 atoms): 1,276 s on 16 vCPUs (AMD EPYC).", "relaxations with a learned potential, and not DFT (120 atoms): 38 s on one shared H100.", "rev-vdW-DF2 relaxation of a slab, 6 runs (96 to 120 atoms): 26 to 497 s each on 16 vCPUs (AMD EPYC).", "rev-vdW-DF2 single point on a slab, with a search for lower electronic states, 3 runs (96 to 120 atoms): 18 to 846 s each on 16 vCPUs (AMD EPYC).", "r²SCAN+rVV10 single point on a slab, with a search for lower electronic states, 2 runs (96 to 120 atoms): 173 to 240 s each on 16 vCPUs (AMD EPYC).", "optB88-vdW single point on a slab, with a search for lower electronic states, 2 runs (96 to 120 atoms): 42 to 92 s each on 16 vCPUs (AMD EPYC).", "RPBE single point on a slab, with a search for lower electronic states, 2 runs (96 to 120 atoms): 36 to 108 s each on 16 vCPUs (AMD EPYC).", "rev-vdW-DF2 force constants of an adsorbate by finite differences in the DFT code, 4 runs (120 atoms): 843 to 1,227 s each on 16 vCPUs (AMD EPYC)."]}